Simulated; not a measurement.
{"formula": "CoPaF6", "space_group": "R-3", "property": "relaxed structure and formation energy", "method": {"name": "r²SCAN+U (U = 2.3 eV on Co)", "program": "dft", "known_error": "On oxides and halides with a U in our tests, it missed measured formation enthalpies by 0.03 eV per atom and volumes by 1% on average."}, "notes": ["A learned potential took the relaxation's first steps, and DFT finished it. No distortion of lower symmetry was looked for, except any that an order of spins or orbitals brings, so the crystal may be unstable against one.", "The values with spin–orbit coupling rest on a further run, with no atom moved and the spins started along c. All the others leave it out. With Pa to Cm we haven't tested the coupling's effect on the formation energy against measurement, and it can differ much between functionals and between programs.", "The hull is built from a list of measured and predicted phases of these elements, in the same method. Most of those were relaxed by a learned potential and then loosely by DFT, which in a few left the potential's cell as it was.", "The energies of the metals with a U, and of O₂, F₂ and Cl₂, each have a shift that is fitted to measured formation enthalpies.", "In our tests on fluorides of Cr and Co, the method favoured the metal's higher valence by about 0.2 eV per metal atom, which bears on the energy above the hull.", "The formation energy is relative to Co's fitted energy, tetragonal Pa and F₂'s fitted energy.", "Few compounds of Pa have been made, so a missing competing phase is likelier than usual.", "A partly filled 5f shell has several states in r²SCAN, and a calculation can end in one that is up to 0.1 eV per atom above the lowest, with another gap and another ranking of the magnetic orders.", "The moments on protactinium are the spins alone, without the orbital moment, which opposes the spin and is usually as large or larger. The real moments on protactinium, and their order, may be quite different, or they may vanish.", "Protactinium has no stable isotope, so this crystal is radioactive.", "With spin–orbit coupling a gap in r²SCAN+U is usually too narrow, so it needn't be nearer the real one than the gap without.", "r²SCAN+U can choose the wrong magnetic order, or give one to a crystal that really has none."], "caution": "Some of these results are doubtful; see the notes after them.", "values": {"formation_energy_eV_per_atom": -3.438, "energy_above_hull_meV_per_atom": 77, "band_gap_eV": 1.18, "gap_is_direct": false, "least_direct_gap_eV": 1.74, "density_g_per_cm3": 5.18, "volume_Å3_per_atom": 16.19, "magnetic_order": "ferromagnetic", "kind_of_order_is_decided_in_this_method": true, "net_moment_μB_per_formula_unit": 4.0, "formation_energy_with_spin_orbit_eV_per_atom": -3.436, "band_gap_with_spin_orbit_eV": 1.01, "dimensions_of_bonding": 3, "is_polar": false, "nearest_neighbours_Å": {"Co–F": 2.03, "Pa–F": 2.21}, "neighbours": {"Co": "6 F at 2.03 Å [CoF₆ octahedron]", "Pa": "6 F at 2.21 Å [PaF₆ octahedron]", "F": "1 Co at 2.03 Å and 1 Pa at 2.21 Å"}, "lowest_mixture_of_other_formulas": [{"formula": "Pa2F9", "space_group": "I-43m", "share_of_atoms": 0.688, "formation_energy_eV_per_atom": -4.146, "structure_is_by_analogy": true}, {"formula": "CoF2", "space_group": "P4_2/mnm", "share_of_atoms": 0.281, "formation_energy_eV_per_atom": -2.363, "structure_is_from": "the Materials Project"}, {"formula": "Co", "share_of_atoms": 0.031}], "energy_above_that_mixture_meV_per_atom": 77}, "structure": {"cell": {"a": 5.53, "c": 14.674}, "sites": [["Co", "3a", 0, 0, 0], ["Pa", "3b", 0, 0, 0.5], ["F", "18f", 0.0157, 0.3867, 0.7465]], "relaxed_in": "r²SCAN+U (U = 2.3 eV on Co)", "before_relaxation": {"source": "a calculated one from the Alexandria database", "space_group": "P-1", "cell": {"a": 5.568, "b": 5.596, "c": 5.94, "alpha": 62.61, "beta": 62.45, "gamma": 60.67}, "sites": [["Co", "1a", 0, 0, 0], ["Pa", "1h", 0.5, 0.5, 0.5], ["F", "2i", 0.1352, 0.7586, 0.7575], ["F", "2i", 0.2375, 0.6527, 0.2426], ["F", "2i", 0.3484, 0.1346, 0.7537]]}}, "notes_on_the_results": {"notes": ["The crystal's relaxation began in space group P-1 with 8 atoms in the primitive cell, and ended within 0.03 Å of the higher symmetry of space group R-3.", "Through its 6 F, Co shares corners with 6 Pa. Through its 6 F, Pa shares corners with 6 Co.", "Without a learned potential's first steps, DFT ends in a similar structure, which isn't clearly lower.", "Another structure of this formula, one from Alexandria in space group P-1, lies 1 meV per atom above the crystal, which counts as a tie, and its volume is about 5% larger.", "The lowest calculated mixture of competing phases rests on the fitted energy of Co, with which that metal's compounds are usually off by 0.1 eV for each of its atoms, and seldom by over 0.3. Alloys and other metal-rich compounds of Co are left out in r²SCAN+U, and one of them might lower the mixture.", "Occupations of the d shells' natural orbitals, out of 1 for each spin, with U = 2.3 eV on Co: Co, majority 1.00 × 3, 0.99 × 2 and minority 1.00 × 2, 0.08 × 2, 0.03.", "The electrons with a U may settle in several states, and this is the lowest that a search found in this cell.", "The band gap runs from the top of the valence bands at the zone-boundary point k = (0, 0, 1.5) in the majority spin to the bottom of the conduction bands at the zone-boundary point k = (0.5, 0, 0.5) in the other. The least direct gap within one spin lies at the zone-boundary point k = (0, 0, 1.5). r²SCAN puts the filled 5f levels of protactinium too high and the empty ones too low, so the real gap may be much wider than r²SCAN's, as it was by 1.5 to 2 eV in our tests of three dioxides. Here k is in the reciprocal axes of the conventional cell."]}, "run_times": {"relaxation_and_ground_state": ["The learned potential PET-OMat, first guess at the structure, which DFT may not use (8 atoms): 11 s on 4 vCPUs (AMD EPYC).", "r²SCAN+U single point, 39 runs: from 12 s (8 atoms, 48 k-points, spin-polarised, light settings) to 94 s (8 atoms, 4×4×4 k-mesh, spin-polarised) on 4 vCPUs, summing to 24 min.", "r²SCAN+U single point, 4 runs (spin-polarised): from 29 s (32 atoms, 16 k-points, light settings) to 2.7 min (32 atoms, 96 k-points) on 16 vCPUs, summing to 5.9 min.", "r²SCAN+U search for the lowest filling of the orbitals, 4 runs (spin-polarised, light settings): from 14 s to 70 s (both of those: 8 atoms, 3×3×3 k-mesh) on 4 vCPUs, summing to 3.1 min.", "r²SCAN+U relaxation, 12 runs (spin-polarised): from 42 s (8 atoms, 4×4×4 k-mesh, 9 steps) to 11 min (32 atoms, 24 k-points, 7 steps) on 16 vCPUs, summing to 35 min.", "r²SCAN+U single point with band energies, 3 runs (8 atoms, 384 k-points, spin-polarised): from 22 s (bands at 258 k-points) to 54 s (bands at 15 k-points) on 16 vCPUs, summing to 2.0 min.", "r²SCAN+U single point with band energies (8 atoms, 48 k-points, bands at 15 k-points, spin-polarised): 25 s on 4 vCPUs (Intel Xeon).", "r²SCAN+U+SOC single point with band energies, 2 runs (8 atoms, 48 k-points): 55 s (bands at 15 k-points) and 2.2 min (with a search for the band edges over many further k-points) on 16 vCPUs (Intel Xeon).", "Together these used 14 vCPU-hours."]}}